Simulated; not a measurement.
{"formula": "NbS3", "space_group": "P2_1/c", "property": "point defect", "of": {"defect": "As on S's site", "site": ["S", "4e", 0.1328, 0.0729, 0.9184]}, "method": {"name": "HSE06 supercell at one k-point, with the atoms held where r²SCAN+rVV10 left them after a search in PBEsol, and corrected for its size", "program": "VASP 6.6.1, with our DFT code for the band gap and the permittivities, our DFT code for the search for higher spins, and pydefect 0.10.1 for the correction"}, "notes": ["Only the nearest neighbours are listed, so longer bonds may be left out."], "caution": "Some of these results are doubtful; see the notes after them.", "structure": {"cell": {"a": 6.755, "b": 4.995, "c": 18.222, "beta": 90.07}, "sites": [["Nb", "4e", 0.0973, 0.1346, 0.1723], ["Nb", "4e", 0.3508, 0.6351, 0.3231], ["S", "4e", 0.1144, 0.6348, 0.2184], ["S", "4e", 0.1328, 0.0729, 0.9184], ["S", "4e", 0.1324, 0.6701, 0.9219], ["S", "4e", 0.3661, 0.135, 0.272], ["S", "4e", 0.3763, 0.1646, 0.5928], ["S", "4e", 0.3772, 0.5673, 0.5937]], "relaxed_in": "r²SCAN+rVV10", "starting_structure": "a calculated one from the Open Quantum Materials Database"}, "values": {"host_band_gap_eV": 1.1, "stable_charges": [1, 0, -1], "transition_levels": [{"charges": "+1/0", "above_valence_band_eV": null, "below_conduction_band_eV": null}, {"charges": "0/-1", "above_valence_band_eV": 0.93, "below_conduction_band_eV": 0.16}]}, "ground_state": {"method": "r²SCAN+rVV10", "program": "our DFT code", "energy_above_hull_meV_per_atom": 21, "magnetic_order": "none"}, "notes_on_the_results": {"notes": ["Charges from +1 to −1 were calculated, in a supercell of 128 atoms whose images lie 12.1 Å apart. There, at one mean-value k-point, away from Γ, VASP relaxed ten defect structures with PBEsol, and then, with r²SCAN+rVV10, the best at each charge that the defect held. A relaxation stops, often at its first step in the second functional, once it is predicted to gain under 4 meV more in the first or 8 meV in the second, and that gain is counted. One that runs out of steps may have up to 50 meV left. The size correction (after Kumagai and Oba) uses a static permittivity of 6.5 to 13.2 by axis. Of three sites it is on the one that is lowest at a charge of −1, by 0.06 and 0.82 eV in PBEsol. Its other charges were started only there, and on another site its levels may differ. Of the six sites that S has, only three were calculated.", "VASP then ran HSE06 on three of the defect's structures and on the perfect cell, with the atoms held. Those are the states that were stable in r²SCAN or might become so, and the hybrid hasn't tested any other charge. The valence-band top is the perfect cell's highest level, moved by r²SCAN's step from its k-point to the true top, and the gap of 1.1 eV is HSE06's by our DFT code.", "As the Fermi level rises through the gap, the defect's charge goes from +1 to 0, then −1. (0/−1) lies 0.93 eV above the valence-band top and 0.16 eV below the conduction-band bottom.", "At a charge of −1, it has 1 S at 2.19 Å and 2 Nb at 2.61 Å, where S had 1 S at 2.01 Å and 2 Nb at 2.50 Å. At a charge of 0, with one unpaired electron and 78% of the atoms' spin on two Nb, it has 1 S at 2.20 Å and 2 Nb at 2.61 Å, where S had 1 S at 2.01 Å and 2 Nb at 2.50 Å. At a charge of +1, it has 1 S at 2.20 Å and 2 Nb at 2.61 to 2.65 Å, where S had 1 S at 2.01 Å and 2 Nb at 2.50 Å.", "Where a closed shell's last filled and first empty orbitals lay close in energy and were at least partly localised, our DFT code relaxed it in r²SCAN+rVV10 both without spin and as a triplet. For the charge of −1, where they lay 0.19 eV apart, the triplet puts an electron into the conduction band, and so isn't counted as a state of the defect; its total energy is 0.11 eV higher than the closed shell's. With the true, wider gap the defect might hold such a triplet, so the spin at −1 is unsure in r²SCAN+rVV10. Our DFT code then ran HSE06 on both spins, each held at its own structure in r²SCAN+rVV10. In HSE06 the triplet at −1 puts a carrier into a band. At the closed shell's structure instead, the triplet puts a carrier into a band. No state with opposed spins and no net moment was sought.", "With two or more holes, this defect may have a lower structure than the search found, since the atoms around it can then bond or move in more ways than were tried. So the values that this is likeliest to change aren't given, and the others are for the structures that were found.", "The remaining notes are on the crystal's structure and ground state.", "The crystal lies 21 meV per atom above another structure of this formula, one from the Materials Project in space group P2_1/m.", "In r²SCAN+rVV10, a gap as narrow as this crystal's is often half the real one, or less."], "on_the_method": {"known_error": "Only two deep acceptors' levels were checked, which were 0.06 and 0.13 eV deeper than measured."}}, "run_times": {"this_property": ["Our DFT code, r²SCAN single point (32 atoms, 16 k-points): 17 s on 4 vCPUs (AMD EPYC).", "Our DFT code, r²SCAN single point (32 atoms, 60 k-points): 17 s on 16 vCPUs (AMD EPYC).", "Our DFT code, r²SCAN single point with band energies, 3 runs (32 atoms, 40 k-points): from 16 s (bands at 9 k-points) to 35 s (bands at 97 k-points) on 16 vCPUs (AMD EPYC), summing to 74 s.", "Our DFT code, HSE06 single point with band energies (32 atoms, 24 k-points, bands at 2 k-points): 5.5 min on 32 vCPUs (AMD EPYC).", "Our DFT code, r²SCAN single point with band energies (32 atoms, 36 k-points, bands at 4 k-points): 10 s on 16 vCPUs (AMD EPYC).", "Our DFT code, r²SCAN DFPT Γ-point phonons, permittivity and Born charges with their ground state (32 atoms, 60 k-points, further k-points of its own for the field's response): 9.7 min on 16 vCPUs (AMD EPYC).", "pydefect, finite-size charge corrections, 15 runs: 2 to 5 s each on 4 vCPUs, summing to 44 s.", "Our DFT code, r²SCAN+rVV10 relaxation of a supercell's atoms, to compare its spins (128 atoms, 1 k-point, 3 steps): 5.2 min on 4 vCPUs (Intel Xeon).", "Our DFT code, r²SCAN+rVV10 relaxation of a supercell's atoms, to compare its spins (128 atoms, 1 k-point, spin-polarised, 4 steps): 2.6 min on 16 vCPUs (Intel Xeon).", "Our DFT code, HSE06 single point of a supercell, to compare its spins, 3 runs (128 atoms, 1 k-point): from 3.5 min to 13 min (spin-polarised) on 4 vCPUs (Intel Xeon), summing to 27 min.", "Its runs, timed or not, include those on the perfect crystal, and the semilocal search for the defect's structures."]}}